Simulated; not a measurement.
{"formula": "KP2TeO8", "space_group": "P-3", "property": "band gap", "method": {"name": "HSE06, without phonons or spin–orbit coupling, but for the values that name the coupling", "program": "our DFT code", "known_error": "We have no test on such magnets, and in our tests on 44 magnetic insulators of 3d metals HSE06 missed the measured gap by 0.7 eV on average."}, "notes": ["The least direct gap is taken within one spin.", "HSE06's band edges were sought on its k-mesh, at points where the ground state's bands lie at or near their edges, and where its own levels pointed to a narrower gap. So a place that symmetry doesn't fix is usually taken from those bands, and is only rough.", "That is with the moments along c, and is only an estimate, since a magnet's band edges may be other states in the two methods.", "Coordinates of k are in the reciprocal axes of the conventional cell.", "The remaining notes are on the crystal's structure and ground state.", "r²SCAN can choose the wrong magnetic order, or give one to a crystal that really has none."], "caution": "The crystal's structure or ground state is in some doubt; see the notes after the results.", "values": {"band_gap_eV": 1.14, "gap_type": "between opposite spins", "valence_top_at": "near k = (0.36, −0.3, 0.14)", "conduction_bottom_at": "Γ", "least_direct_gap_eV": 2.88, "least_direct_gap_at": "A", "band_gap_with_spin_orbit_eV": 1.14, "sizes_of_the_largest_moments_within_atomic_spheres_μB": {"Te": 0.15}}, "structure": {"cell": {"a": 4.841, "c": 8.593}, "sites": [["K", "1a", 0, 0, 0], ["P", "2d", "1/3", "2/3", 0.2871], ["Te", "1b", 0, 0, 0.5], ["O", "2d", "1/3", "2/3", 0.1148], ["O", "6g", 0.0442, 0.3552, 0.3545]], "relaxed_in": "r²SCAN", "starting_structure": "a calculated one from the Alexandria database"}, "ground_state": {"method": "r²SCAN", "program": "our DFT code", "energy_above_hull_meV_per_atom": 59, "band_gap_eV": 0.38, "band_gap_with_spin_orbit_eV": 0.38, "magnetic_order": "ferromagnetic", "kind_of_order_is_decided_in_this_method": false}, "repeats": [{"of": "relaxation and ground state", "report": ["VASP relaxed KP₂TeO₈ again in r²SCAN, from our DFT code's structure but with its own starting spins, with VASP's own PAW files and energies of the elements. Our DFT code's values are in brackets.", "It has space group P-3, with a = 4.835 Å (4.841 Å), c = 8.603 Å (8.593 Å), and no atom shifted by more than 0.009 Å within the cell.", "Formation energy: −1.923 eV per atom (−1.913).", "Volume: 14.52 Å³ per atom (14.54).", "Gap in HSE06: 1.15 eV (1.14).", "Gap in r²SCAN: 0.39 eV (0.38).", "Net moment: 1.00 μB per formula unit (1.00).", "Largest site moment: 0.15 μB (0.14).", "Magnetism: undecided, since no order with opposed spins was tried. The results here are for parallel spins, which make it ferromagnetic, with a net moment of 1.00 μB per formula unit (μ₀M = 0.067 T). The moments within atomic spheres, whose radii are about 0.4 of each atom's shortest bond and so grow with it, are Te 0.15, O1 0.04, O2 0.09 μB.", "This is the lowest state found from two collinear starts. On the structure relaxed from parallel spins, rougher runs with fewer k-points give the states these energies in meV per magnetic atom: parallel, 0; no moments, +18.3. With each relaxed and with the full k-points, the best other state lies 18.1 meV per magnetic atom higher. In the list, the state at +18.3 is a metal. The atoms that count as magnetic here are all of the Te and 3/4 of the O.", "For the gap, VASP ran HSE06 on a coarse k-mesh. Its gap is corrected by the change in our DFT code's from that mesh to the ground state's, which is under 0.01 eV."], "run_times": {"this_calculation": ["The learned potential PET-OMat, finite-difference Hessian to precondition DFT's relaxation, 3 runs (12 atoms): 8 to 10 s each on 4 vCPUs (AMD EPYC), summing to 28 s.", "Our DFT code, HSE06 single point with band energies (12 atoms, 18 k-points, bands at 3 k-points, spin-polarised): 20 s on 16 vCPUs (Intel Xeon)."]}}, {"of": "a hybrid functional", "report": ["VASP repeated HSE06 on the ground state's structure, at the same band edges, and found a gap of 1.14 eV. It ran on a coarse k-mesh. Its gap is corrected by the change in our DFT code's from that mesh to a finer one, which is under 0.01 eV and is included in that figure.", "Moments in HSE06: Te 0.15 (0.14 before) μB, with a net moment of 1.00 μB per formula unit."], "run_times": {"this_calculation": ["Our DFT code, HSE06 single point with band energies (12 atoms, 18 k-points, bands at 3 k-points, spin-polarised): 20 s on 16 vCPUs (Intel Xeon)."]}}], "notes_on_the_results": {"notes": ["The valence top is in the majority spin, and the conduction bottom in the other.", "Spin–orbit coupling doesn't change the gap in r²SCAN on this structure, and so is taken not to change HSE06's.", "The remaining notes are on the crystal's structure and ground state.", "The magnetic order is undecided, since a rougher run with opposed spins, which are slight within the atomic spheres, ended near or below parallel spins and wasn't followed up.", "By the formula's charges, its Te has a partly filled s shell, so in the real crystal those ions may split into two valences, and have no moments. In our tests the lowest forms of BaBiO₃, SrBiO₃ and BiO₂ had two Bi sites and no moments."]}, "run_times": {"this_property": ["Our DFT code, HSE06 single point with band energies (12 atoms, 48 k-points, bands at 5 k-points, spin-polarised): 44 s on 16 vCPUs (Intel Xeon)."]}}